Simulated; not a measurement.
{"film": "amorphous InGaZnO₄ of low density (5.24 g/cm³)", "defect": "none", "method": "Plane-wave PAW DFT in VASP 6.6.1, with the potentials In_d, Ga_d_GW, Zn, O and H, at 450 eV, in a periodic amorphous cell of about 72 metal atoms, made self-consistent at the one k-point (¼, ¼, ¼). Each run begins with a rough one in PBEsol, which in a charged cell gives a BRMIX warning, as it starts from neutral atoms. Every run is a single point at a structure that r²SCAN relaxed in our DFT code, in a cell that a learned potential had quenched. r²SCAN and LAK are meta-GGAs, and HSE06 is a screened hybrid. A quadrupole coupling, as NMR sees it, is C_Q = eQV_zz/h, where V_zz is the largest principal value in size of the electric field gradient at the nucleus, with the atoms at rest and no spin. η is that tensor's asymmetry, from 0 to 1, and near 1 the sign of C_Q means little. Q is 2.85783 for ²H, −25.58 for ¹⁷O, 772 for ¹¹⁵In, 107 for ⁷¹Ga and 122 for ⁶⁷Zn, in mb (Pyykkö, Mol. Phys. 116, 1328, 2018), the last good to 8%. The cores are frozen, so their polarisation is left out. Semicore r²SCAN frees the s and p shells under the metals' d shells, with their _sv_GW potentials at 520 eV. In, Ga and Zn count as bonded to O within 2.65, 2.35 and 2.5 Å, and to H within 2.45, 2.2 and 2.25, and H to O within 1.3.", "film's_making": "The film is modelled by 8 cubic, periodic and stoichiometric cells of 168 atoms, with no surface and no hydrogen of their own. A learned potential cooled each from a melt, at 10 K/ps from 1,900 to 700 K, in a swollen box that it then released, which left it less dense, with wider voids. r²SCAN relaxed the cells to zero pressure, though a cube keeps a shear stress of about 1 GPa, and aged them: it put a vacancy (neutral, and +2) or a proton at each O, or a hydride beside each metal atom, relaxed, undid that and relaxed again, and kept any form that was over 0.04 eV lower with no O–O or metal–metal bond. A wider search can still find lower ones. A sputtered or ALD film isn't made so, and its structure may differ.", "known_errors": "Against PySCF's r²SCAN with all electrons in 11 small molecules, the gradients at In, Ga and Zn were on average 10 to 12% too small with the usual potentials, and 2 to 4% with semicore ones, which free the next s and p shells. With either they were about 4% too small at O, and 3% too large at H. In four cells of amorphous InGaZnO₄, semicore potentials raised In's by 10%, Ga's by 9% and Zn's by 4%. No value here is corrected for that. In five defects' cells with the usual potentials, a cutoff of 600 eV or four k-points moved an element's in r²SCAN by under 1% on average. No larger cell was tried, and no second code has repeated a film.", "lab_check": "Against seven measured couplings of Zn, Ga and O in crystalline oxides and hydroxides, r²SCAN's median miss was 20%, which misses our bar of 15%, LAK's 20% and HSE06's 18%. r²SCAN's were 20 to 26% too small at three Ga, 43% at the one Zn, and up to 17% too large at three O. With semicore potentials, which we tried afterwards, its median miss was 18%. We found none at In or H, or in a film.", "summary_of": "Quadrupole couplings", "density_g/cm³": 5.24, "cells": 8, "the mean size of ¹¹⁵In's C_Q over a cell's atoms, in MHz": {"values": 8, "mean": {"r²SCAN": 217, "LAK": 215, "HSE06": 230, "semicore r²SCAN": 237}, "standard_deviation": {"r²SCAN": 7, "LAK": 7, "HSE06": 7, "semicore r²SCAN": 8}, "least": {"r²SCAN": 206, "LAK": 204, "HSE06": 218, "semicore r²SCAN": 225}, "most": {"r²SCAN": 226, "LAK": 223, "HSE06": 239, "semicore r²SCAN": 249}}, "the mean size of ¹⁷O's C_Q over a cell's atoms, in MHz": {"values": 8, "mean": {"r²SCAN": 4.07, "LAK": 3.77, "HSE06": 4.25, "semicore r²SCAN": 4.07}, "standard_deviation": {"r²SCAN": 0.13, "LAK": 0.11, "HSE06": 0.14, "semicore r²SCAN": 0.13}, "least": {"r²SCAN": 3.85, "LAK": 3.59, "HSE06": 4.02, "semicore r²SCAN": 3.86}, "most": {"r²SCAN": 4.26, "LAK": 3.92, "HSE06": 4.45, "semicore r²SCAN": 4.26}}, "the mean size of ⁶⁷Zn's C_Q over a cell's atoms, in MHz": {"values": 8, "mean": {"r²SCAN": 25.6, "LAK": 26.0, "HSE06": 26.3, "semicore r²SCAN": 26.5}, "standard_deviation": {"r²SCAN": 2.2, "LAK": 2.2, "HSE06": 2.2, "semicore r²SCAN": 2.3}, "least": {"r²SCAN": 23.0, "LAK": 23.3, "HSE06": 23.5, "semicore r²SCAN": 23.8}, "most": {"r²SCAN": 29.5, "LAK": 30.0, "HSE06": 30.2, "semicore r²SCAN": 30.5}}, "the mean size of ⁷¹Ga's C_Q over a cell's atoms, in MHz": {"values": 8, "mean": {"r²SCAN": 15.9, "LAK": 15.9, "HSE06": 16.5, "semicore r²SCAN": 17.3}, "standard_deviation": {"r²SCAN": 1.1, "LAK": 1.1, "HSE06": 1.2, "semicore r²SCAN": 1.2}, "least": {"r²SCAN": 13.9, "LAK": 13.9, "HSE06": 14.5, "semicore r²SCAN": 15.1}, "most": {"r²SCAN": 17.5, "LAK": 17.5, "HSE06": 18.2, "semicore r²SCAN": 19.1}}}